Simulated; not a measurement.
{"formula": "KCoF3", "space_group": "Pm-3m", "property": "the electronic and static permittivities, Born charges and optical vibrations at Γ", "method": {"name": "the dielectric response, starting from the crystal as relaxed in BLYP", "program": "our DFT code", "run_in": "BLYP", "as_run": ["Our DFT code calculated the response to a field and the vibrations at Γ by perturbation theory in BLYP, for the relaxed crystal, in its magnetic order and averaged over that order's domains."], "by_quantity": ["birefringence: BLYP, of the electrons alone, at long wavelengths; in size", "refractive index: BLYP, of the electrons alone, at long wavelengths"], "in_general": "Perturbation theory gives the electronic permittivity and, except in most magnets, the Born charges. Where it can't take the ground state's functional, another stands in. Harmonic vibrations give the ions' part. Against measurements, r²SCAN's electronic permittivity was typically 5% off (HSE06's 2%), at worst 31% high or 66% low, and the top frequency 3%. Across 120 crystals, r²SCAN's static permittivity was typically 4% off below 20, and 21% above. Our DFT code gives the electrons' response and force constants. A repeat uses VASP. Our own scripts take slopes where runs give only forces or Berry phases, impose symmetry and sum rules, find the modes, and apply Gonze and Lee's formulas.", "caveats": ["In our tests r²SCAN's ε∞ was 7% above measurement in GaAs, but 29% in Cu₂O, whose band edge has d states."]}, "notes": ["Our DFT code calculated the response to a field and the vibrations at Γ by perturbation theory in BLYP, for the relaxed crystal, in its magnetic order and averaged over that order's domains."], "caution": "Some of these results are doubtful; see the notes after them.", "structure": {"cell": {"a": 4.154}, "sites": [["K", "1a", 0, 0, 0], ["Co", "1b", 0.5, 0.5, 0.5], ["F", "3c", 0, 0.5, 0.5]], "relaxed_in": "BLYP", "starting_structure": "a measured one from the Crystallography Open Database"}, "values": {"electronic_permittivity": 2.97, "static_permittivity": 9.7, "refractive_index": 1.723, "birefringence": 0, "lowest_optical_vibration_at_Γ_in_cm⁻¹": 111, "highest_vibration_at_Γ_without_the_longitudinal_shift_in_cm⁻¹": 365, "highest_vibration_at_Γ_with_the_longitudinal_shift_in_cm⁻¹": 447}, "notes_on_the_results": {"notes": ["Electronic permittivity ε∞, with the ions held: 2.97. Well below the gap and above the vibrations, the mean gives a refractive index of 1.723. In BLYP, whose gaps are usually too narrow, the least direct gap is only 0.75 eV, so the index and the figures that follow from it may be too large. In our tests r²SCAN's ε∞ was 7% above measurement in GaAs, but 29% in Cu₂O, whose band edge has d states.", "Born charges in e, as means over directions: K +1.20, Co +2.37, F −1.19 (principal values −1.96, −0.80 and −0.80).", "Static permittivity, with the ions free and the cell held: 9.68. Of the 6.71 that the ions add to the mean, 3.56 comes from the vibration at 111 cm⁻¹ (kinetic energy 74% K and 16% F), 2.06 from that at 205 cm⁻¹ (59% F and 41% Co) and 1.09 from that at 365 cm⁻¹ (88% F and 12% Co). The polar vibrations' mean frequency, weighted by what each adds and taken over inverse squares, is 140 cm⁻¹.", "Optical vibrations at Γ, without the longitudinal shift, in cm⁻¹: 111* (×3), 155 (×3), 205* (×3), 365* (×3). Those marked * are infrared-active. The lowest one's kinetic energy is 74% K and 16% F, and the highest one's 88% F and 12% Co. With the field that a long polar wave brings, the highest frequency in any direction is 447 cm⁻¹, and that vibration's kinetic energy is 77% F and 21% Co."], "on_the_method": {"caveats": ["In BLYP, whose gaps are usually too narrow, the least direct gap is only 0.75 eV, so the index and the figures that follow from it may be too large."]}}, "run_times": {"this_calculation": ["Our DFT code, BLYP DFPT Γ-point phonons, permittivity and Born charges with their ground state (10 atoms, 320 k-points, 384-point k-mesh for the field's response in a reduced basis, spin-polarised): 5.5 min on 16 vCPUs (AMD EPYC)."]}}